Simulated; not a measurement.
{"formula": "Ru2InSn", "space_group": "Fm-3m", "property": "Mössbauer parameters", "of": {"nucleus": "119Sn"}, "method": {"name": "r²SCAN", "program": "dft", "known_error": "In our tests its isomer shifts missed 27 measured ones by 0.12 mm/s on average, and its splittings were typically a quarter off, and too large for tin(II)."}, "notes": ["The parameters are for atoms at rest. Velocities are for the γ ray of 23.87 keV.", "The isomer shift is against CaSnO₃ or SnO₂, from the density at the nucleus by a straight line that is fitted to the measured shifts of 27 sites. How well it ranks similar crystals hasn't been tested.", "The values leave out spin–orbit coupling."], "structure": {"cell": {"a": 6.393}, "sites": [["Ru", "8c", 0.25, 0.25, 0.25], ["In", "4a", 0, 0, 0], ["Sn", "4b", 0.5, 0.5, 0.5]], "relaxed_in": "r²SCAN", "starting_structure": "a calculated one from the Alexandria database"}, "values": {"sites": {"Sn": {"isomer_shift_mm_per_s": 1.2, "quadrupole_splitting_mm_per_s": 0}}}, "ground_state": {"method": "r²SCAN", "program": "dft", "energy_above_hull_meV_per_atom": 62, "magnetic_order": "none"}, "notes_on_the_results": {"notes": ["By Löwdin's projections, Sn's valence shell holds 1.12 s and 2.54 p electrons. These counts move charge from anions to cations, so they compare only between sites with like neighbours, and to about 0.03 electron. In a few test crystals an s electron was worth about +3.6 mm/s of shift, and a p electron −0.4."]}, "run_times": {"this_property": ["r²SCAN single point with electric field gradients, 2 runs (4 atoms): 10 s (18×18×18 k-mesh) and 20 s (25×25×25 k-mesh) on 4 vCPUs (AMD EPYC).", "r²SCAN single point (4 atoms, 15×15×15 k-mesh): 6 s on 4 vCPUs (AMD EPYC).", "Together these used 2.4 vCPU-minutes."]}}